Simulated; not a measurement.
{"formula": "Nb2C", "space_group": "P-3m1", "property": "electric field gradients and quadrupole couplings", "method": {"name": "r²SCAN", "program": "dft", "known_error": "In our tests on 74 crystals, 83 quadrupole couplings of various elements lay typically 10% from the measured ones, and within 25% four times in five, though small ones can be far off."}, "notes": ["The gradients are for atoms at rest. Vzz is the tensor's principal value of largest size. A coupling is the size of eQVzz/h, for the isotope's tabulated quadrupole moment Q (Stone, IAEA, INDC(NDS)-0833, 2021).", "The remaining notes are on the crystal's structure and ground state.", "A real form can lie above another if it is made at high pressure or temperature. DFT can also misrank two forms, as r²SCAN puts rutile above anatase, and hcp Co above bcc."], "caution": "Some of these results are doubtful; see the notes after them.", "values": {"sites": {"Nb": {"Vzz_1e21_V_per_m2": -2.82, "asymmetry": 0.0, "Vzz_axis": "along c", "isotope": "93Nb", "quadrupole_coupling_size_MHz": 21.8, "highest_NQR_line_MHz": 3.64}, "C": {"Vzz_1e21_V_per_m2": -0.02}}}, "structure": {"cell": {"a": 3.133, "c": 4.983}, "sites": [["Nb", "2d", "1/3", "2/3", 0.2504], ["C", "1a", 0, 0, 0]], "relaxed_in": "r²SCAN", "starting_structure": "a calculated one from the Materials Project"}, "ground_state": {"method": "r²SCAN", "program": "dft", "energy_above_hull_meV_per_atom": 11, "magnetic_order": "none"}, "notes_on_the_results": {"notes": ["By Löwdin's projections, Nb's d orbitals hold 4.05 electrons, and dxy + dx²−y² − (dxz + dyz)/2 − dz² is −0.06, with z along the axis of Vzz. These counts move charge from anions to cations, so they compare only between sites with like neighbours, and to about 0.03 electron. A positive imbalance makes Vzz more positive, but uneven p orbitals, which aren't counted, often outweigh it.", "At C, a coarser mesh of k-points may change the gradient by up to a quarter, or by 0.04 × 10²¹ V/m² where it is small.", "At C the asymmetry comes out as 0.00. Only Vzz is given as a value, and it shows only that the gradient is near zero, since in a metal so small a one may be mostly the k-mesh's noise.", "The remaining notes are on the crystal's structure and ground state.", "The crystal lies 11 meV per atom above another structure of this formula, one from the Materials Project in space group Pnma."]}, "run_times": {"this_property": ["r²SCAN single point with electric field gradients (3 atoms, 29,808 k-points): 13 s on 16 vCPUs (Intel Xeon).", "r²SCAN single point with electric field gradients (3 atoms, 11,475 k-points): 6 s on 4 vCPUs (AMD EPYC).", "r²SCAN single point (3 atoms, 6,048 k-points): 5 s on 4 vCPUs (AMD EPYC).", "Together these used 4.2 vCPU-minutes."]}}